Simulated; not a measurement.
{"formula": "ZnTe", "space_group": "P6_3mc", "property": "point defect", "of": {"defect": "Te on Zn's site"}, "method": {"name": "r²SCAN+rVV10 supercell at one k-point, searched from several starting structures in PBEsol, corrected for its size, and set against HSE06's band edges", "program": "VASP 6.6.1, with our DFT code for the band edges and the permittivity, and pydefect 0.10.1 for the correction", "known_error": "This sort of defect wasn't checked systematically, but donors' levels deeper than 0.1 eV were 0.4 eV from measured ones on average, and anion vacancies' 0.6 eV; formation energies were 0.5 eV off for Schottky and Frenkel pairs, nearly all in halides, and a like calculation of neutral oxygen vacancies was 0.8 eV off."}, "notes": ["Charges from +4 to −2 were calculated, in a supercell of 48 atoms whose images lie 11.1 Å apart. There, at one mean-value k-point, away from Γ, VASP relaxed 27 defect structures with PBEsol, and then, with r²SCAN+rVV10, the best at each charge that the defect held. A relaxation stops, often at its first step in the second functional, once it is predicted to gain under 4 meV more in the first or 8 meV in the second, and that gain is counted. One that runs out of steps may have up to 50 meV left. The size correction (after Kumagai and Oba) uses a static permittivity of 9.8 to 10.3 by axis.", "The remaining notes are on the crystal's structure and ground state.", "A real form can lie above another if it is made at high pressure or temperature. DFT can also misrank two forms, as r²SCAN puts rutile above anatase, and hcp Co above bcc.", "The gap in r²SCAN+rVV10 is typically 20 to 30% too narrow, by our tests.", "With spin–orbit coupling a gap in r²SCAN+rVV10 is usually too narrow, so it needn't be nearer the real one than the gap without."], "caution": "Some of these results are doubtful; see the notes after them.", "structure": {"cell": {"a": 4.288, "c": 7.065}, "sites": [["Zn", "2b", "1/3", "2/3", 0], ["Te", "2b", "1/3", "2/3", 0.3732]], "relaxed_in": "r²SCAN+rVV10", "starting_structure": "a measured one from the Crystallography Open Database"}, "values": {"host_band_gap_eV": 2.34, "stable_charges": [2, 1, 0, -1, -2], "transition_levels": [{"charges": "+2/+1", "above_valence_band_eV": 0.07, "below_conduction_band_eV": 2.27}, {"charges": "+1/0", "above_valence_band_eV": 0.46, "below_conduction_band_eV": 1.88}, {"charges": "0/-1", "above_valence_band_eV": 1.45, "below_conduction_band_eV": 0.89}, {"charges": "-1/-2", "above_valence_band_eV": 1.51, "below_conduction_band_eV": 0.84}], "formation_energy_with_fermi_level_at_valence_band_top_eV": {"+2": 1.34, "+1": 1.41, "0": 1.87, "-1": 3.33, "-2": 4.83}, "formation_energy_with_fermi_level_in_mid_gap_eV": 1.87, "growth_for_these_energies": {"favours_the_defect": "most", "chemical_potentials_from_elements_at_0_K_eV": {"Te": 0.0, "Zn": -1.06}, "in_equilibrium_with": ["elemental Te"]}, "opposite_growth": {"chemical_potentials_from_elements_at_0_K_eV": {"Te": -1.06, "Zn": 0.0}, "in_equilibrium_with": ["elemental Zn"], "adds_to_formation_energy_eV": 2.11}, "unpaired_electrons": {"+2": 0, "+1": 1, "0": 0, "-1": 1, "-2": 0}, "capture_of_a_carrier": {"charge_before": -1, "captures": "hole", "zero_phonon_line_eV": 1.45, "relaxation_energy_eV": 0.71, "mean_phonon_energy_meV": 9, "huang_rhys_factor": 76.2, "classical_barrier_to_nonradiative_capture_eV": 0.2, "emission_peak_if_radiative_eV": 0.75, "emission_width_at_300_K_eV": 0.45}}, "ground_state": {"method": "r²SCAN+rVV10", "program": "our DFT code", "energy_above_hull_meV_per_atom": 6, "magnetic_order": "none"}, "notes_on_the_results": {"notes": ["Aligned by the mean electrostatic potential, HSE06's valence-band top lies 0.25 eV below r²SCAN+rVV10's, and its conduction-band bottom 0.22 eV above r²SCAN+rVV10's, whose gap is 1.88 eV with the supercell's settings. These values leave out spin–orbit coupling, which narrows the ground state's gap by 0.28 eV. Unless it is said below, a deep level stays put while those edges move, so its depth changes by that edge's shift.", "At a charge of +2, it has 4 Te at 2.90 to 2.93 Å, where Zn had 4 Te at 2.63 Å. At a charge of +1, with one unpaired electron and 82% of the atoms' spin on two Te, it has 4 Te at 2.88 to 3.32 Å, where Zn had 4 Te at 2.63 Å, and lies 0.7 Å off the site. At a charge of 0, it has 3 Te at 2.87 to 2.89 Å, where Zn had 4 Te at 2.63 Å (of which 1 Te is now 3.58 Å away), and lies 1.0 Å off the site. At a charge of −1, with one unpaired electron and 55% of the atoms' spin on one Te, it has 3 Te at 2.85 to 3.26 Å and 2 Zn at 3.30 to 3.35 Å, where Zn had 4 Te at 2.63 Å (of which 1 Te is now 3.59 Å away), and lies 1.3 Å off the site, and one Te atom has moved 0.9 Å away from the defect's site. At a charge of −2, it has 1 Zn at 2.59 Å and 2 Te at 2.73 to 3.06 Å, where Zn had 4 Te at 2.63 Å (of which 2 Te are now 3.63 to 3.73 Å away), and lies 1.7 Å off the site, and one Te atom has moved 1.3 Å away from the defect's site.", "At a charge of −1 the defect can capture a hole from the valence-band top, which frees 1.45 eV. The atoms then move, by 13.0 amu^½ Å in mass-weighted distance, and give 0.71 eV to phonons, so the emission peaks at 0.75 eV. Of that relaxation, 0.05 eV is the correction for the cell's size, mostly for the ions' polarisation beyond it. The motion and its forces are only those within the cell. By the forces that set off that motion, the phonons' mean energy is 9 meV, and so the Huang–Rhys factor is 76. That makes the band 0.19 eV wide at half its height in the cold, and 0.45 eV at 300 K. The two states' parabolas cross 0.20 eV up, which is the classical barrier to capture without light. Any error in HSE06's gap passes into these energies. Stiff modes rule the phonons' mean energy, so the Huang–Rhys factor is a lower bound. In our tests in GaN, this method's emission peaks were 0.15 to 0.9 eV too low.", "That near the valence-band top, and at so high a charge, (+2/+1) may not lie in the gap at all, given the error of the correction for the cell's size.", "The level (+2/+1) lies inside r²SCAN's own valence band, and would leave the gap if it moved with that edge to HSE06's. The charge −1 is stable by only 0.03 eV, which is within this method's error, so it may not be stable at all. Only the nearest neighbours are listed, so longer bonds may be left out.", "The remaining notes are on the crystal's structure and ground state.", "The crystal lies 6 meV per atom above another structure of this formula, a measured one (COD 1540181) in space group F-43m."]}, "run_times": {"this_property": ["Our DFT code, r²SCAN single point, 2 runs (4 atoms): 5 s (108 k-points) and 8 s (486 k-points) on 4 vCPUs (AMD EPYC).", "Our DFT code, r²SCAN single point with band energies, 3 runs (4 atoms): from 5 s (108 k-points, bands at 3 k-points) to 9 s (108 k-points, bands at 64 k-points) on 4 vCPUs (AMD EPYC), summing to 21 s.", "Our DFT code, HSE06 single point with band energies (4 atoms, 108 k-points, bands at 2 k-points): 36 s on 16 vCPUs (AMD EPYC).", "Our DFT code, r²SCAN DFPT Γ-point phonons, permittivity and Born charges with their ground state (4 atoms, 196 k-points, 600-point k-mesh for the density and further k-points of its own for the field's response): 79 s on 4 vCPUs (AMD EPYC).", "pydefect, finite-size charge corrections, 26 runs: 2 to 3 s each on 4 vCPUs (AMD EPYC), summing to 66 s.", "Its runs, timed or not, include those on the perfect crystal, and any on an element, but not those behind its hull of competing phases."]}}